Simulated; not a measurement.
{"formula": "FrLiLa2O4", "space_group": "Cmcm", "property": "relaxed structure and formation energy", "method": {"name": "r²SCAN", "program": "dft", "known_error": "On oxides and halides in our tests, it missed measured formation enthalpies by 0.07 eV per atom and volumes by 1% on average."}, "notes": ["A learned potential took the relaxation's first steps, and DFT finished it. No distortion of lower symmetry was looked for, except any that an order of spins or orbitals brings, so the crystal may be unstable against one.", "The values with spin–orbit coupling rest on a further run, with no atom moved. All the others leave it out.", "The hull is built from a list of measured and predicted phases of these elements, in the same method. Most of those were relaxed by a learned potential and then loosely by DFT, which in a few left the potential's cell as it was.", "A label such as O1 counts that element's sites, in the structure's order.", "Our list of phases has no other structure of this formula, so none was compared.", "Nearly all the compounds of Fr from which the hull is built are copies of like elements' compounds, so a missing competing phase is likelier than usual.", "Francium has no stable isotope, so this crystal is radioactive.", "The gap in r²SCAN is typically 20 to 30% too narrow, by our tests."], "structure": {"cell": {"a": 3.752, "b": 12.697, "c": 12.139}, "sites": [["Fr", "4c", 0, 0.0989, 0.25], ["Li", "4c", 0, 0.8153, 0.25], ["La", "8f", 0, 0.3661, 0.0568], ["O", "4a", 0, 0, 0], ["O", "4c", 0, 0.3854, 0.25], ["O", "8f", 0, 0.2442, 0.5986]], "relaxed_in": "r²SCAN", "before_relaxation": {"source": "a guess, made by putting other elements into another crystal's structure, with its cell estimated from like compounds, by learned potentials and a fit to DFT's volumes", "space_group": "Cmcm", "cell": {"a": 3.75, "b": 12.648, "c": 12.185}, "sites": [["Fr", "4c", 0, 0.0963, 0.25], ["Li", "4c", 0, 0.8138, 0.25], ["La", "8f", 0, 0.3668, 0.0568], ["O", "4a", 0, 0, 0], ["O", "4c", 0, 0.3885, 0.25], ["O", "8f", 0, 0.2466, 0.6002]]}}, "values": {"formation_energy_eV_per_atom": -2.896, "energy_above_hull_meV_per_atom": 0, "band_gap_eV": 3.59, "gap_is_direct": false, "least_direct_gap_eV": 3.65, "density_g_per_cm3": 6.57, "volume_Å3_per_atom": 18.07, "magnetic_order": "none", "formation_energy_with_spin_orbit_eV_per_atom": -2.898, "band_gap_with_spin_orbit_eV": 3.57, "least_direct_gap_with_spin_orbit_eV": 3.57, "dimensions_of_bonding": 3, "is_polar": false, "nearest_neighbours_Å": {"Li–O": 1.99, "La–O": 2.36, "Fr–O": 3.28}, "neighbours": {"Fr": "8 O (2 at 3.28 and 6 at 3.30 Å) [1 more O at 3.64 Å]", "Li": "4 O (2 at 1.99 and 2 at 2.08 Å) [LiO₄, with angles of 99, 129 and 135°]", "La": "6 O at 2.36 to 2.62 Å", "O1": "4 La at 2.62 Å and 2 Fr at 3.28 Å", "O2": "2 Li at 2.08 Å (129° apart), 2 La at 2.36 Å and 2 Fr at 3.30 Å", "O3": "1 Li at 1.99 Å, 3 La (2 at 2.40 and 1 at 2.44 Å) and 2 Fr at 3.30 Å"}, "shortest_distances_of_other_pairs_Å": {"Li–La": 3.07, "Fr–Li": 3.33, "La–La": 3.67, "Fr–Fr": 3.75, "Li–Li": 3.75}, "lowest_mixture_of_other_formulas": [{"formula": "FrLaO2", "space_group": "P6_3/mmc", "share_of_atoms": 0.5, "formation_energy_eV_per_atom": -2.731, "structure_is_by_analogy": true}, {"formula": "La2O3", "space_group": "P-3m1", "share_of_atoms": 0.312, "formation_energy_eV_per_atom": -3.683, "structure_is_from": "the Materials Project"}, {"formula": "Li2O", "space_group": "Fm-3m", "share_of_atoms": 0.188, "formation_energy_eV_per_atom": -1.982, "structure_is_from": "the Materials Project"}], "energy_above_that_mixture_meV_per_atom": -8}, "notes_on_the_results": {"notes": ["Through its 4 O, Li shares edges with 4 La, and corners with 2 Li (Li–O–Li 129°) and 2 La. Through its 6 O, La shares edges with 2 Li and 5 La, and corners with 1 Li and 3 La (La–O–La 168 to 180°). That count leaves out Fr.", "The formation energy is relative to bcc Fr (a calculated form, as the solid has never been made), bcc Li, double hcp La and O₂ molecules.", "The relaxed crystal is itself among the listed phases, one built by analogy with a form of CsLiLa₂O₄.", "No moments survive from a start with parallel spins.", "The band gap is indirect, from Γ to the zone-boundary point k = (0, 1, 0). The least direct gap lies at the zone-boundary point k = (0, 1, 0). Here k is in the reciprocal axes of the conventional cell."]}, "run_times": {"relaxation_and_ground_state": ["The learned potential PET-MAD, first guess at the structure, which DFT may not use (16 atoms): 11 s on 4 vCPUs (AMD EPYC).", "r²SCAN single point, 3 runs (16 atoms): from 7 s (24 k-points) to 83 s (40 k-points, spin-polarised) on 4 vCPUs, summing to 2.2 min.", "r²SCAN relaxation (16 atoms, 40 k-points, 8 steps): 62 s on 4 vCPUs (AMD EPYC).", "r²SCAN single point with band energies (16 atoms, 40 k-points, bands at 50 k-points): 9 s on 16 vCPUs (AMD EPYC).", "r²SCAN single point with band energies (16 atoms, 40 k-points, bands at 8 k-points): 10 s on 4 vCPUs (AMD EPYC).", "r²SCAN+SOC single point with band energies (16 atoms, 24 k-points, bands at 9 k-points): 29 s on 16 vCPUs (AMD EPYC).", "Together these used 25 vCPU-minutes."]}}